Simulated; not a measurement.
{"material": "amorphous Zn₅₅Sn₄₅ oxide", "family": "amorphous oxide semiconductors", "design": {"base": "Zn", "second": "Sn", "second_percent": 45, "third": null, "third_percent": 0, "fourth": null, "fourth_percent": 0}, "nominal_atomic_percent": {"O": 59.18, "Sn": 18.37, "Zn": 22.45}, "method": "One cell of this glass, which learned potentials quenched from the melt and DFT then relaxed. One cell's values scatter about the glass's. Springs kept the hot anions from pairing. So fast a quench leaves more disorder than a real glass has, and the composition may really crystallise or unmix. VASP then calculated the cells in r²SCAN+rVV10 at one k-point, without spin. A cell counts as relaxed if no force is over 0.15 eV/Å. A learned potential proposes how the ions follow a strain or a field, and directions in which it slides are pinned. That can leave one cell's modulus a fifth too high. The moduli are Voigt's averages, an upper bound. Neighbours are counted within 1.32 times the cation's usual distance to its three nearest anions, and their means are over the cations. The mean bond length averages each kind of bond's median. The formation energy is from the elements' crystals and molecules, whose runs had their own cutoff and k-meshes, with no correction. The electrons' responses are plain r²SCAN's. The spectrum is of independent electrons on a finer mesh, with the empty bands raised by HSE06's shift. Tauc's line is fitted where α is 30,000 to 200,000 per cm, and no gap is given where it ends well below the cells' lowest transitions. The index is at 633 nm, from ε∞ in a finite field, with that spectrum's dispersion.", "check_against_measurements": {"summary": "Against measurements on dense films and bulk glasses of oxides and oxynitrides, this method's mean error, and its root-mean-square error in a change, were: density 1% low and 5% (45 cases); Young's modulus 18% low and 21% (29 cases); index 1% high and 3% (34 cases); dielectric constant κ 3% low and 37% (76 cases); Tauc gap 13% low and 23% (31 cases, and 1 with no value). Over amorphous materials of all sorts, they were 1% high and 2% for 50 bond lengths, and 1% high and 13% for 53 coordination numbers. No formation energy or thermal conductivity was compared.", "properties": {"density": {"bar": "met", "least_change_taken_as_resolved": "12%"}, "Young's modulus": {"bar": "missed, with an error in a change of 21% (23% among films), against a bar of 11% and 64% for predicting no change", "least_change_taken_as_resolved": "26%"}, "refractive index": {"bar": "missed, with an error in a change of 4.1% among films, against a bar of 3.5% and 19% for predicting no change", "least_change_taken_as_resolved": "7%"}, "dielectric constant κ": {"bar": "missed, with an error in a change of 37% (45% among films), against a bar of 15% and 90% for predicting no change", "least_change_taken_as_resolved": "57%"}, "mean bond length": {"bar": "missed, with an error in a change of 2.7% among films, against a bar of 2% and 22% for predicting no change", "least_change_taken_as_resolved": "4%"}, "mean coordination number": {"bar": "missed, with an error in a change of 13% (15% among films), against a bar of 10% and 69% for predicting no change", "least_change_taken_as_resolved": "17%"}}}, "atoms_in_the_cell": {"O": 58, "Sn": 18, "Zn": 22}, "density_g_per_cm3": 6.264, "youngs_modulus_gpa": 99.009, "mean_coordination": 5.05, "mean_bond_length_angstrom": 2.042, "formation_energy_ev_per_atom": -1.672, "bulk_modulus_gpa": 96.573, "shear_modulus_gpa": 37.246, "failures": [], "structure_from_the_learned_potential": {"cubic_cell_side_angstrom": 10.626, "positions_angstrom": {"O": [[8.911, 5.961, 1.118], [10.416, 9.412, 7.263], [9.944, 4.503, 9.617], [9.848, 4.672, 6.612], [6.958, 4.292, 1.828], [9.517, 7.552, 9.494], [1.334, 3.783, 4.702], [8.266, 0.045, 2.835], [4.075, 4.967, 1.272], [4.062, 2.536, 6.931], [0.896, 6.688, 7.422], [7.237, 1.094, 0.075], [0.907, 7.738, 1.975], [5.657, 9.337, 3.82], [3.24, 0.338, 0.821], [3.619, 7.945, 1.227], [6.961, 9.022, 6.203], [4.061, 7.024, 3.982], [6.561, 4.402, 6.858], [1.774, 0.922, 5.678], [2.076, 2.7, 10.625], [1.324, 4.534, 1.992], [2.598, 9.759, 3.723], [4.259, 9.573, 6.885], [6.568, 1.15, 7.442], [4.785, 2.695, 9.642], [6.25, 7.949, 9.206], [2.896, 5.381, 6.341], [8.416, 7.859, 3.375], [10.094, 1.823, 4.113], [9.51, 2.916, 1.446], [4.541, 5.316, 8.762], [6.478, 7.275, 1.572], [4.841, 10.33, 9.362], [8.122, 6.721, 7.312], [2.002, 0.815, 8.644], [3.168, 7.933, 9.079], [8.022, 9.887, 8.603], [0.916, 6.988, 4.663], [1.803, 5.959, 10.058], [1.786, 2.045, 2.748], [9.98, 0.741, 10.1], [0.281, 0.026, 1.886], [8.557, 8.966, 0.95], [4.123, 3.865, 3.898], [6.551, 6.051, 4.354], [7.702, 3.132, 9.191], [7.029, 2.677, 4.683], [1.673, 3.977, 8.166], [9.161, 4.728, 3.9], [9.647, 1.753, 7.483], [5.051, 6.839, 6.583], [6.994, 5.516, 9.891], [1.19, 9.411, 10.115], [5.526, 9.988, 1.326], [4.348, 1.174, 4.453], [4.801, 2.223, 1.855], [10.5, 9.542, 4.338]], "Sn": [[8.282, 1.241, 8.875], [8.356, 4.12, 0.226], [0.951, 5.362, 5.808], [6.065, 9.784, 7.843], [5.752, 7.825, 5.052], [7.866, 5.901, 2.853], [1.938, 7.736, 0.233], [1.375, 0.712, 0.204], [9.98, 8.86, 2.511], [6.314, 6.096, 7.937], [2.728, 6.083, 8.231], [7.002, 9.175, 2.374], [7.853, 7.322, 10.524], [5.195, 1.058, 0.245], [2.985, 2.597, 8.628], [1.018, 0.499, 3.822], [3.103, 3.442, 2.107], [0.018, 3.501, 3.136]], "Zn": [[0.497, 0.615, 7.089], [8.264, 1.399, 4.146], [3.451, 10.412, 5.439], [10.375, 3.413, 8.022], [5.665, 1.694, 5.732], [4.811, 8.588, 10.48], [2.996, 2.671, 5.203], [5.919, 3.212, 3.146], [8.633, 8.564, 7.12], [2.302, 7.801, 3.501], [3.03, 9.76, 8.449], [0.919, 4.382, 0.072], [9.786, 6.075, 8.25], [4.362, 5.367, 5.12], [5.963, 3.017, 8.018], [4.107, 10.613, 2.733], [8.933, 0.997, 1.218], [0.434, 8.332, 5.876], [10.02, 9.399, 9.329], [8.105, 4.349, 5.668], [4.627, 6.566, 2.172], [5.209, 4.629, 10.467]]}}, "structure_relaxed_by_dft": {"cubic_cell_side_angstrom": 10.608, "positions_angstrom": {"O": [[8.896, 5.957, 1.13], [10.416, 9.407, 7.242], [9.923, 4.503, 9.602], [9.833, 4.675, 6.603], [6.945, 4.282, 1.833], [9.551, 7.527, 9.526], [1.333, 3.765, 4.692], [8.221, 0.056, 2.845], [4.061, 4.963, 1.256], [4.062, 2.526, 6.918], [0.914, 6.705, 7.388], [7.218, 1.073, 0.075], [0.888, 7.704, 1.956], [5.629, 9.328, 3.811], [3.23, 0.335, 0.821], [3.581, 7.928, 1.236], [6.949, 9.022, 6.179], [4.058, 7.011, 3.979], [6.553, 4.399, 6.847], [1.774, 0.927, 5.668], [2.083, 2.703, 0.003], [1.324, 4.537, 1.989], [2.578, 9.734, 3.72], [4.261, 9.536, 6.861], [6.56, 1.143, 7.441], [4.777, 2.687, 9.63], [6.24, 7.944, 9.197], [2.904, 5.365, 6.315], [8.391, 7.844, 3.377], [10.073, 1.821, 4.109], [9.498, 2.91, 1.443], [4.538, 5.289, 8.746], [6.461, 7.259, 1.57], [4.82, 10.32, 9.332], [8.119, 6.734, 7.32], [1.993, 0.825, 8.622], [3.172, 7.922, 9.055], [8.025, 9.86, 8.584], [0.915, 6.967, 4.631], [1.807, 5.935, 10.013], [1.767, 2.035, 2.721], [9.965, 0.761, 10.085], [0.27, 0.014, 1.888], [8.537, 8.961, 0.954], [4.113, 3.856, 3.874], [6.538, 6.046, 4.376], [7.681, 3.129, 9.19], [7.019, 2.68, 4.701], [1.665, 3.972, 8.133], [9.148, 4.726, 3.895], [9.608, 1.755, 7.462], [5.031, 6.842, 6.601], [6.988, 5.515, 9.877], [1.191, 9.403, 10.091], [5.509, 9.953, 1.31], [4.342, 1.167, 4.435], [4.8, 2.229, 1.836], [10.467, 9.521, 4.342]], "Sn": [[8.261, 1.238, 8.869], [8.343, 4.12, 0.235], [0.956, 5.35, 5.79], [6.063, 9.76, 7.838], [5.716, 7.825, 5.057], [7.841, 5.891, 2.859], [1.913, 7.713, 0.214], [1.366, 0.716, 0.211], [9.961, 8.831, 2.516], [6.314, 6.085, 7.928], [2.746, 6.08, 8.198], [6.981, 9.16, 2.373], [7.851, 7.32, 10.506], [5.181, 1.047, 0.244], [2.981, 2.602, 8.615], [1.007, 0.498, 3.82], [3.098, 3.428, 2.086], [0.016, 3.497, 3.127]], "Zn": [[0.497, 0.641, 7.081], [8.246, 1.381, 4.182], [3.437, 10.39, 5.432], [10.346, 3.408, 8.013], [5.645, 1.692, 5.73], [4.788, 8.568, 10.469], [2.996, 2.665, 5.19], [5.912, 3.188, 3.153], [8.637, 8.571, 7.062], [2.308, 7.773, 3.467], [3.018, 9.753, 8.422], [0.91, 4.378, 0.074], [9.792, 6.08, 8.24], [4.385, 5.34, 5.105], [5.948, 3.013, 8.005], [4.098, 10.573, 2.735], [8.907, 0.989, 1.228], [0.478, 8.312, 5.871], [10.011, 9.382, 9.29], [8.096, 4.336, 5.657], [4.616, 6.548, 2.162], [5.215, 4.606, 10.454]]}}, "run_times": ["melt and quench on the learned potential PET-MAD-S 1.6 (with VASP's single points, to correct its pressure), 6 runs (98 atoms): 2,356 to 4,355 s each on 16 vCPUs (AMD EPYC, Intel Xeon).", "r²SCAN+rVV10 relaxation in VASP, 6 runs (98 atoms): 884 to 2,362 s each on 16 vCPUs (AMD EPYC).", "r²SCAN response to a field in VASP, 4 runs (98 atoms): 2,636 to 3,331 s each on 16 vCPUs (AMD EPYC).", "r²SCAN+rVV10 force constants in VASP, 4 runs (98 atoms): 1,754 to 3,045 s each on 16 vCPUs (AMD EPYC, Intel Xeon).", "r²SCAN+rVV10 elastic constants in VASP, 6 runs (98 atoms): 2,333 to 3,837 s each on 16 vCPUs (AMD EPYC, Intel Xeon).", "HSE06 levels in VASP, 4 runs (98 atoms): 270 to 397 s each on 16 vCPUs (AMD EPYC).", "r²SCAN optical spectrum in VASP, 4 runs (98 atoms): 1,250 to 2,100 s each on 16 vCPUs (AMD EPYC, Intel Xeon)."]}